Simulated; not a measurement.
{"formula": "(ClO2)GeF5", "space_group": "C222_1", "property": "spin–orbit splittings at the band edges", "method": {"name": "r²SCAN with spin–orbit coupling", "program": "dft", "known_error": "In our tests on 11 semiconductors with no atom heavier than tellurium, r²SCAN's split-off energies were typically 5% under the measured ones (in Carrier and Wei, arXiv:cond-mat/0403409), while its gaps are usually too narrow, and its spin splittings have had only one test against measurement (Sakano et al., arXiv:1205.3005)."}, "notes": ["The bands, and so the gap, were made self-consistent with spin–orbit coupling, with no atom moved.", "Coordinates of k are in the reciprocal axes of the conventional cell.", "The remaining notes are on the crystal's structure and ground state.", "The gap of a halide in r²SCAN+rVV10 is typically 25 to 35% too narrow, by our tests."], "structure": {"cell": {"a": 7.408, "b": 14.515, "c": 8.811}, "sites": [["Ge", "8c", 0.1153, 0.1155, 0.433], ["Cl", "4b", 0, 0.3879, 0.25], ["Cl", "4b", 0, 0.725, 0.25], ["O", "8c", 0.0693, 0.3244, 0.6249], ["O", "8c", 0.0928, 0.4369, 0.3643], ["F", "4a", 0.9755, 0, 0], ["F", "4b", 0, 0.0805, 0.25], ["F", "8c", 0.087, 0.1622, 0.0026], ["F", "8c", 0.1844, 0.2213, 0.3472], ["F", "8c", 0.1952, 0.4429, 0.8667], ["F", "8c", 0.2211, 0.1394, 0.6131]], "relaxed_in": "r²SCAN+rVV10", "starting_structure": "a calculated one from the Materials Project"}, "values": {"r²SCAN_gap_without_the_coupling_eV": 2.44, "r²SCAN_gap_with_the_coupling_eV": 2.44, "valence_top_at": "near k = (0.58, 0.08, 0)", "conduction_bottom_at": "Γ", "valence_spin_splitting_meV": 4, "valence_spin_splitting_coefficient_α_eV_Å": "under 0.05", "conduction_spin_splitting_meV": 0, "conduction_spin_splitting_coefficient_α_eV_Å": "under 0.05"}, "ground_state": {"method": "r²SCAN+rVV10", "program": "dft", "energy_above_hull_meV_per_atom": 0, "magnetic_order": "none"}, "notes_on_the_results": {"notes": ["Without the coupling, neither edge is a threefold level that lies clear of the other bands, so no split-off energy is given.", "Spins at the valence edge: the band's two branches lie 4.0 meV apart. The edge lies 0.194 Å⁻¹ from the zone-boundary point k = (0.5, 0.5, 0), where time reversal makes them meet, and under 1 meV higher than the band there. Near that point they have no splitting that is linear in k, or one with a coefficient under 0.05 eV Å. The fit gives about 0.021, which is too small to be resolved here.", "Spins at the conduction edge: the band's two branches lie within 1 meV of each other. Near Γ they have no splitting that is linear in k, or one with a coefficient under 0.05 eV Å."]}, "run_times": {"this_property": ["r²SCAN single point (36 atoms, 3×3×3 k-mesh): 26 s on 4 vCPUs (AMD EPYC).", "r²SCAN single point (36 atoms, 90 k-points): 20 s on 16 vCPUs (AMD EPYC).", "r²SCAN single point with band energies, 2 runs (36 atoms, 3×3×3 k-mesh): 14 s (bands at 19 k-points) and 27 s (bands at 45 k-points) on 16 vCPUs (AMD EPYC).", "r²SCAN+SOC single point with band energies (36 atoms, 3×3×3 k-mesh, with a search for the band edges over many further k-points): 2.0 min on 16 vCPUs (AMD EPYC).", "Together these used 50 vCPU-minutes."]}}